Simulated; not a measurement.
{"title": "Diffusion of Li through hexagonal MoC, by Mo vacancies", "series": ["Guests in hexagonal MoC, on the Mo site", "Li in conducting carbides, on a metal's site"], "method": "Plane-wave PAW DFT in our DFT code, in a neutral periodic cell of the ideal crystal, of fixed size, at 0 K, with no zero-point energy or spin–orbit coupling. The learned potential PET-OMat-S 1.0 proposed starting structures, and gives none of the values. r²SCAN relaxed them with quicker settings: a 2×2×2 k-mesh, a smearing of 0.2 eV, coarser grids, larger cores for a host's late metals, and plane waves that fade out around 390 eV. r²SCAN's energies are single points at those structures, on a 6×6×6 mesh (interpolated from a coarser one) with that cutoff at 450 eV and a search for lower electronic and magnetic states, and are extrapolated from a smearing of 0.1 eV to none. PBEsol, RPBE and optB86b-vdW gave single points on the coarse mesh, with spin only where r²SCAN has moments and with those structures stretched to each one's own lattice, and take r²SCAN's correction for the mesh.", "search": "The potential found 24 forms and tried 153 paths between them. r²SCAN then made 24 relaxations, screened the saddles that could matter by single points, and made 15 climbing-image elastic bands, from bent starts. No saddle's vibrations were calculated. The search allows one vacancy, within 5.1 Å of the guest, and at most one host atom on a wrong site, so it leaves out clusters of vacancies. This is diffusion through the perfect lattice, while in a real film grain boundaries are often much faster.", "definitions": "The migration barrier is the highest saddle of the lowest path found on which the guest can travel without end, over the defect's lowest form. The pair has to travel as a whole, so the vacancy must also get round the guest, or leave it and come back. A binding energy is positive where the two attract. The activation energies are the highest saddle over the lone guest on its site, with and without the cost of making the vacancy, and hold at low temperature while few guests are paired. But where a vacancy costs less than the binding energy, most guests on these sites are paired in equilibrium, so the one with equilibrium vacancies counts from the pair, and equals the migration barrier. Clusters aren't allowed for. A guest that prefers another sort of site has to pay that difference too. A removed host atom goes to a reservoir at either of two limits. Each is where the host meets that pure element (body-centred cubic Mo; diamond) or, if that comes first, where the other element's vacancies cost nothing. Each method has its own limits, which are named as in r²SCAN. These are outer bounds, which ignore antisites, the host's other compounds and any that the guest would form. A relaxation volume is by how much the defect would swell the crystal at a fixed shape (which the bulk modulus also assumes), and directions are on the conventional cell's three axes.", "known_errors": "Against measurements, the main method's activation energies with equilibrium vacancies, taken at a pure element's chemical potential or midway between the two and not at these records' narrower limits, were 51% off on average (2.25 eV, and at worst 101% too high, for Mo in MoSi₂) for 10 cases in TiC, ZrC, NbC, NiAl, MoSi₂, TiSi₂, CoSi₂ and TiN, and 9 were too high. That misses our mark for the values. The other functionals erred alike. The cell's size and the search's limits explain a part. The rest, which wasn't tested, is probably that real samples are off stoichiometry, and diffuse by clusters of defects or along boundaries. So diffusion in a real film may be many decades faster. The barrier wasn't checked apart from the other terms. In tests, a final mesh 1.6 times as dense moved 9 barriers by 0.01 eV on average (0.4% of their size, and 0.03 eV at most), and 21 vacancies' formation energies by 0.03 eV on average (1.4% of their size, and 0.13 eV at most). Cells of twice the size moved 14 barriers by 0.09 eV on average (3.0% of their size, and 0.39 eV at most), and 12 vacancies' formation energies by 0.07 eV on average (2.3% of their size, and 0.29 eV at most). VASP in our DFT code's place moved 7 barriers by 0.01 eV on average (0.3% of their size, and 0.02 eV at most), and 4 vacancies' formation energies by 0.01 eV on average (0.3% of their size, and 0.02 eV at most). The search can miss a lower path or form. Of 53 routes that a test searched again, twice as hard and with other potentials, 4 ended with a saddle or a resting form over 0.1 eV lower, and 2 with one that much higher, by up to 23% of the barrier. Binding energies are less sure in proportion. The denser mesh moved 7 of them by 0.03 eV on average (9% of their size, and 0.06 eV at most), and the larger cells moved 10 by 0.04 eV (10%, and 0.14 eV at most).", "host": {"name": "hexagonal MoC", "structure": "WC type", "space_group": "P-6m2 (187)", "r²SCAN lattice constants, Å": [2.912, 2.912, 2.817], "r²SCAN bulk modulus, GPa": 365, "supercell": "128 sites, at least 11.27 Å from their images", "formation energy, eV per atom": {"r²SCAN": -0.21, "PBEsol": -0.23, "RPBE": -0.18, "optB86b-vdW": -0.23}, "r²SCAN mean Bader charges, e": {"Mo": 1.34, "C": -1.34}, "r²SCAN chemical potentials, in eV from the pure elements'": {"Mo-rich": {"Mo": 0.0, "C": -0.43}, "C-rich": {"Mo": -0.43, "C": 0.0}}}, "values": {"migration barrier, eV": {"r²SCAN": 2.35, "PBEsol": 2.71, "RPBE": 2.45, "optB86b-vdW": 2.57}, "vacancy's formation energy, eV": {"against pure Mo": {"r²SCAN": 5.99, "PBEsol": 6.28, "RPBE": 5.59, "optB86b-vdW": 6.09}, "Mo-rich": {"r²SCAN": 5.99, "PBEsol": 6.28, "RPBE": 5.59, "optB86b-vdW": 6.09}, "C-rich": {"r²SCAN": 5.56, "PBEsol": 5.83, "RPBE": 5.22, "optB86b-vdW": 5.64}}, "activation energy with equilibrium vacancies, eV": {"Mo-rich": {"r²SCAN": 7.92, "PBEsol": 8.52, "RPBE": 7.56, "optB86b-vdW": 8.23}, "C-rich": {"r²SCAN": 7.5, "PBEsol": 8.07, "RPBE": 7.19, "optB86b-vdW": 7.78}}, "binding energy of the lowest pair, eV": {"r²SCAN": 0.42, "PBEsol": 0.46, "RPBE": 0.48, "optB86b-vdW": 0.42}, "activation energy at a fixed concentration of vacancies, eV": {"r²SCAN": 1.93, "PBEsol": 2.24, "RPBE": 1.97, "optB86b-vdW": 2.14}, "r²SCAN binding energy of a pair 5.04 Å apart, partly with the quicker settings, eV": 0.1, "the path's highest hop that moves the guest": {"in which": "the guest moves 2.76 Å", "its top over the lowest pair, eV": {"r²SCAN": 0.73, "PBEsol": 0.89, "RPBE": 0.84, "optB86b-vdW": 0.82}}, "directions": "That barrier is for travel within the (0 0 1) plane or any equivalent. A vacancy that goes further than 5.1 Å from the guest wasn't tried, and might open more directions at that barrier.", "migration barrier in all three dimensions (an upper bound), eV": {"r²SCAN": 3.31, "PBEsol": 3.49, "RPBE": 3.25, "optB86b-vdW": 3.36}, "agreement": "r²SCAN, PBEsol, RPBE and optB86b-vdW put the migration barrier from 2.35 to 2.71 eV, a spread of 15% of r²SCAN's value."}, "rates": {"about": "Each is log₁₀ of a rate in s⁻¹, as ν exp(−E/kT) with that functional's energy. ν is 3.9 THz, the frequency in a sine-shaped well of the limiting hop's r²SCAN height, length and mass. That leaves out the entropy and the number of equivalent hops, which can add two or more decades, and an error of 0.1 eV is 0.75 decades at 400 °C.", "one pair's passages over the highest saddle": {"100 °C": {"r²SCAN": -19.1, "PBEsol": -23.9, "RPBE": -20.5, "optB86b-vdW": -22.1}, "400 °C": {"r²SCAN": -5.0, "PBEsol": -7.7, "RPBE": -5.7, "optB86b-vdW": -6.6}, "800 °C": {"r²SCAN": 1.6, "PBEsol": -0.1, "RPBE": 1.1, "optB86b-vdW": 0.5}}}, "the lowest form, in r²SCAN": {"form": "The guest is on a site of Mo, 0.11 Å from its centre. Empty site: Mo (2.7 Å from the guest).", "guest's nearest atoms' distances, Å": {"C": [2.35, 2.35, 2.35, 2.36, 2.36, 2.37], "Mo": [2.87, 2.91, 2.91, 2.91, 2.91, 2.91, 2.91]}, "guest's Bader charge, e": 0.86, "guest's Bader volume, Å³": 3.1, "guest's moment, μB": 0.0, "relaxation volume, Å³": -0.2, "atoms around the guest (x y z from it, Å)": "C 0.00 1.97 -1.28; C -1.70 -0.98 -1.28; C 1.70 -0.98 -1.28; C 0.00 1.76 1.58; C -1.53 -0.88 1.58; C 1.53 -0.88 1.58; Mo 0.00 0.00 2.87; Mo -1.46 -2.52 0.11; Mo 1.46 -2.52 0.11; Mo -1.45 2.52 0.11; Mo 1.45 2.52 0.11; Mo -2.91 0.00 0.11; Mo 2.91 0.00 0.11"}, "the highest saddle, in r²SCAN": {"on a hop in which": "an atom of Mo moves 2.74 Å", "that atom's nearest atoms' distances, Å": {"C": [1.92, 1.92, 2.48, 2.48], "Mo": [2.48]}, "guest's nearest atoms' distances, Å": {"C": [2.24, 2.24, 2.29, 2.3, 2.3, 2.3], "Mo": [2.77, 2.77, 2.77, 2.9, 2.9, 2.9, 2.9]}, "guest's Bader charge, e": 0.86, "guest's Bader volume, Å³": 2.9, "guest's moment, μB": 0.0, "relaxation volume, Å³": -0.1, "atoms around the guest (x y z from it, Å)": "C 1.41 -0.81 1.53; C 1.41 -0.81 -1.54; C -1.53 -0.90 1.45; C -1.53 -0.90 -1.45; C 0.02 1.78 1.45; C 0.02 1.78 -1.45; Mo -0.01 0.01 2.77; Mo -0.01 0.01 -2.77; Mo 2.42 -1.36 0.00; Mo -2.90 -0.03 0.00; Mo -1.41 -2.53 0.00; Mo -1.42 2.53 0.00; Mo 1.49 2.49 0.00"}, "path": {"about": "Energies here are r²SCAN's with the quicker settings, over form A, which is the lowest with the final ones. These hops can be repeated without end, and each round advances the guest by 2.52 Å along [1 -1 0] on average.", "forms": {"A": {"energy, eV": 0.0, "form": "The guest is on a site of Mo, 0.11 Å from its centre. Empty site: Mo (2.7 Å from the guest)."}, "B": {"energy, eV": 0.07, "form": "The guest is on a site of Mo, 0.07 Å from its centre. Empty site: Mo (2.8 Å from the guest)."}, "C": {"energy, eV": 1.75, "form": "The guest is on a site of Mo, 0.41 Å from its centre. Empty or shared sites: Mo (3.3 Å from the guest), Mo (3.3 Å from the guest). An atom of Mo (2.4 Å from the guest) lies off the sites, 1.98 Å from an atom of C."}}, "hops": [{"from": "B", "to": "C", "in which": "an atom of Mo moves 1.57 Å", "top, eV": 2.25}, {"from": "C", "to": "B", "in which": "an atom of Mo moves 1.57 Å", "top, eV": 2.25}, {"from": "B", "to": "B", "in which": "an atom of Mo moves 2.74 Å", "top, eV": 2.35}, {"from": "B", "to": "B", "in which": "the guest moves 2.76 Å", "top, eV": 0.72}]}, "run_times": ["r²SCAN relaxation of the perfect supercell, in our DFT code (128 atoms): 54 s on 16 vCPUs (AMD EPYC).", "r²SCAN single points at the full cutoff, on the fine mesh with a search for lower electronic states, and on the coarse mesh, in our DFT code, 2 runs (127 to 128 atoms): 450 to 935 s each on 16 vCPUs (AMD EPYC, Intel Xeon).", "single points in PBEsol, RPBE, optB86b-vdW, in our DFT code, 2 runs (127 to 128 atoms): 96 to 112 s each on 8 vCPUs (AMD EPYC).", "relaxations of a reference crystal or molecule in each functional, in our DFT code, 8 runs (1 to 8 atoms): 5 to 16 s each on 8 vCPUs (AMD EPYC, Intel Xeon).", "a search for forms and paths with the learned potential PET-OMat-S 1.0, which only proposes structures (127 atoms): 2,124 s on 8 vCPUs (AMD EPYC).", "a stretch of the search for the lowest path, which is many r²SCAN relaxations and elastic bands, in our DFT code (127 atoms): 282 s on one H100.", "r²SCAN single points at the full cutoff, on the fine mesh with a search for lower electronic states, and on the coarse mesh, in our DFT code, 8 runs (127 to 128 atoms): 28 to 38 s each on one H100.", "single points in PBEsol, RPBE, optB86b-vdW, in our DFT code, 2 runs (127 to 128 atoms): 9 to 43 s each on one H100.", "a search for single sites' forms with the learned potential PET-OMat-S 1.0, which only proposes structures, 2 runs (127 to 128 atoms): 53 to 419 s each on 4 vCPUs (AMD EPYC).", "r²SCAN relaxations of one site, in our DFT code, 2 runs (127 to 128 atoms): 92 to 503 s each on 8 vCPUs (AMD EPYC, AMD EPYC 9755)."]}